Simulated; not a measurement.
{"fragment": "AlH(CH3)2", "formula": "AlC2H7", "covered_by": "F*, 14 in the cell, or 13.0 a nm²", "face": "RuAl(100)", "about": "Part of a network of reactions for the thermal atomic layer deposition of RuAl on itself. The slab was cut from the crystal at rev-vdW-DF2's lattice (a = 2.993 Å), and is 8.8 Å thick, with its lowest 57% of atoms held and Al outermost. In rev-vdW-DF2 it had the lowest surface energy of 8 endings of 5 low-index faces that aren't polar, each in its smallest cell, at chemical potentials midway between those of the film's equilibria with its two neighbouring solids. In rev-vdW-DF2's tests of this slab with Cl, CO and an adatom, a finer k-mesh than the energies' moved an energy of adsorption by up to 0.02 eV (0.9%), a wider cell (where the site was the same) by 0.02 eV (0.9%), and more held layers by 0.02 eV (1.2%), where the percentages are of those energies' mean size.", "method": "Plane-wave PAW DFT in our DFT code. rev-vdW-DF2 made the structures and vibrations, from starts that learned potentials proposed, and r²SCAN+rVV10, optB88-vdW and RPBE are single points on those structures. optB88-vdW is close kin to rev-vdW-DF2, so their agreement shows little. RPBE has no dispersion, so it binds large fragments too weakly, to the slab and to each other. A star marks what is adsorbed. Energies are electronic, with no zero-point energy unless they say so. PET-MAD ran with D3 dispersion. The slab is Al48Ru36, with its lowest 48 atoms held, in a cell of 1.07 nm² by 27.5 Å, with a dipole correction. Its k-mesh is 2×2 shifted for structures and 3×3 for energies, which are extrapolated from a Gaussian smearing of 0.2 eV. Each energy had a search for lower electronic states. rev-vdW-DF2's also tested for a magnet, and the other methods have spin only where it found one. In a bond or a structure the slab's atoms are marked (s) and the layer's (l), and z is from the slab's highest atom under the layer alone. Atoms count as bonded within 1.22 times the sum of their covalent radii plus 0.1 Å, and hollows of different stacking aren't told apart. Wavenumbers are with the slab held still, so by the reduced mass the stretch of a bond to one of its atoms is too low, by up to about half where that atom is much the lighter. The layer is held still too, so the stretch of a heavy atom's bond to one of its light atoms can be several times too low. The layer's copies are spectators, and whatever the equation names is added to them. Every structure has that same count, which stay whole on the slab but are arranged anew, and its energy is taken against the layer alone, as its own search arranged it, which needn't be the lowest way. What is added can squeeze the spectators into the rest of a small cell, which can cost more than on a wide face at this coverage. Only a metal atom that is added, bare or in a complex, may bond to spectators, and not if one of its ligands is their like. Any other bond to one counts as another species, and so as another step. Whether such a layer would form, or last at a process's temperature, isn't tested here.", "the_layer_alone_in_rev-vdW-DF2": {"copies_by_their_bonds": {"F to 2 Al": 10, "F to 1 Al": 4}, "it_rebuilds_the_face": "It moves atoms of the slab by up to about 1.0 Å."}, "known_errors": ["Against 9 binding energies of H, O and small molecules on Ru, Rh and Ir, derived from measurements, the mean absolute error was 0.33 eV (29% of the mean size) in rev-vdW-DF2, 0.49 (43%) in r²SCAN+rVV10, 0.33 (29%) in optB88-vdW and 0.29 (25%) in RPBE. In rev-vdW-DF2, all of them were too strong. RPBE's error is mostly that of NH₃ and two alkanes, which it binds too weakly or not at all. In rev-vdW-DF2, 7 differences between them of over 0.2 eV (0.61 on average) were 25% off, and 100% had the right sign. So rev-vdW-DF2 missed our pass mark (0.2 eV and 25%, with differences under 50% off and 85% right in sign). Trends between faces are barely tested. No measured case had a halogen, a precursor or a large ligand, or was on Mo or a compound.", "In all 26 whole reactions that were checked against tabulated enthalpies (of metal halides, carbonyls and RuO₄), all four methods put the way from the gaseous precursor to the film too far uphill, by a mean 1.6 to 1.9 eV a molecule (47% to 57% of the mean size). Their spread doesn't show this error, and how it's shared among the steps is unknown.", "That check is of clean faces. Among spectators only two values were checked, water's binding among O on Ru and CO's barrier to burning among O on Rh (with 0.44 of a layer, against the measured 0.5), and the mean absolute error was 0.18 eV (20% of the mean size) in rev-vdW-DF2, 0.33 (37%) in r²SCAN+rVV10, 0.18 (21%) in optB88-vdW and 0.27 (30%) in RPBE. These are too few for a pass.", "A lower arrangement may exist. A fragment that is no step's reactant has seldom had such a start.", "Of 161 random states and tops on covered faces, a search twice as long from another seed found one lower by over 0.1 eV for 29 (18%), by 1.12 eV at most, and only a higher one for 25. It found one for 1 of the 2 that had none.", "In 14 random cases with no spin in the narrower cells, VASP's r²SCAN+rVV10 gave the saddles' heights over their two ends within 0.008 eV of this program's on average (1.0% of their mean size), and 0.04 eV at worst."], "search": "The learned potential PET-MAD relaxed 112 starts, and then 96 changes to the lowest. The starts brought the free molecule down onto the layer or into a hole in it, or took its poses from the clean face, so a lower form may lie behind a barrier. Some were set aside, as it broke up (4 starts). Another learned potential relaxed the lowest again. DFT relaxed 6 of the proposed structures.", "reaction": "AlH(CH3)2(g) → AlH(CH3)2*", "its_energy_eV": {"covered": {"rev-vdW-DF2": -1.68, "r²SCAN+rVV10": -1.93, "optB88-vdW": -1.81, "RPBE": -0.76, "range": "1.17 eV, 76% of their mean size (0.25 eV without RPBE)", "signs": "agree"}, "clean": {"rev-vdW-DF2": -1.99, "r²SCAN+rVV10": -2.23, "optB88-vdW": -1.97, "RPBE": -1.28}}, "rise_from_the_clean_face_eV": {"rev-vdW-DF2": 0.32, "r²SCAN+rVV10": 0.3, "optB88-vdW": 0.17, "RPBE": 0.52, "range": "0.35 eV, 107% of their mean size (0.15 eV without RPBE)", "signs": "agree"}, "in_rev-vdW-DF2": {"bonded": "H to 1 Al; Al to a spectator's F", "bonded_on_the_clean_face": "Al to 4 Al and 1 Ru; C to 1 Al; H to 1 Al", "bonds_to_the_slab_Å": {"H10–Al(s)": [1.69]}, "own_bonds_Å": {"Al1–C2": 1.94, "Al1–C6": 1.95, "Al1–H10": 1.8}, "bader_charge_e": 0.14, "bader_charges_e": {"Al1": 2.31, "C2": -0.73, "C6": -0.73}, "work_function_eV": {"the_layer_alone": 6.66, "with_it": 6.0}, "wavenumbers_cm-1": "53 66 78 97 124 164 176 218 282 541 583 595 635 683 715 729 909 1190 1195 1394 1395 1403 1408 1673 2935 2939 2994 3000 3048 3056", "to_the_nearest_spectators_Å": ["Al1–F(l) 1.85", "H10–F(l) 2.88", "H10–F(l) 2.95"], "structure_Å": "Al1 0.00 0.00 2.36; C2 1.53 -0.80 3.26; H3 1.67 -0.29 4.22; H4 2.47 -0.76 2.69; H5 1.33 -1.86 3.48; C6 -1.68 0.38 3.27; H7 -2.29 -0.53 3.33; H8 -1.45 0.68 4.31; H9 -2.30 1.16 2.82; H10 -0.41 -0.89 0.85; Al(s) -0.36 -0.73 -0.83; F(l) 0.56 1.39 1.26; F(l) -2.91 -2.32 0.82; F(l) -0.58 -3.83 0.62"}, "notes": ["AlH(CH3)2* is bound differently on the clean face (Al to 4 Al and 1 Ru; C to 1 Al; H to 1 Al), so the two faces' values are of unlike states."], "notes_on_the_results": {"doubts": ["AlH(CH3)2*, with the layer, moves an atom of the slab by about 0.95 Å, so it doesn't simply lie on the face as that was cut."]}, "run_times": ["a search for a fragment's layers with the learned potential PET-MAD (109 atoms): 2,915 s on 16 vCPUs (AMD EPYC).", "anneals by molecular dynamics, and relaxations with a learned potential, and not DFT (98 atoms): 119 s on one shared H100.", "relaxations with a learned potential, and not DFT, 2 runs (98 to 108 atoms): 1 s each on one shared H100.", "rev-vdW-DF2 relaxation of a slab in our DFT code, 11 runs (98 to 108 atoms): 76 to 395 s each on 16 vCPUs (AMD EPYC, Intel Xeon).", "rev-vdW-DF2 single point on a slab in our DFT code, with a search for lower electronic states, 5 runs (98 to 108 atoms): 65 to 820 s each on 16 vCPUs (AMD EPYC, Intel Xeon).", "a search for a fragment's poses with the learned potential PET-MAD (94 atoms): 849 s on 16 vCPUs (AMD EPYC).", "a search for a fragment's poses among spectators with the learned potential PET-MAD (108 atoms): 2,497 s on 16 vCPUs (Intel Xeon).", "r²SCAN+rVV10 single point on a slab in our DFT code, with a search for lower electronic states, 3 runs (98 to 108 atoms): 108 to 241 s each on 16 vCPUs (AMD EPYC, Intel Xeon).", "optB88-vdW single point on a slab in our DFT code, with a search for lower electronic states, 3 runs (98 to 108 atoms): 55 to 107 s each on 16 vCPUs (AMD EPYC, Intel Xeon).", "RPBE single point on a slab in our DFT code, with a search for lower electronic states, 3 runs (98 to 108 atoms): 24 to 179 s each on 16 vCPUs (AMD EPYC, Intel Xeon).", "rev-vdW-DF2 force constants of an adsorbate by finite differences in our DFT code, 2 runs (108 atoms): 426 to 1,139 s each on 16 vCPUs (AMD EPYC, Intel Xeon).", "rev-vdW-DF2 relaxation with a molecule's height held in our DFT code, with the learned potential PET-MAD choosing the steps, 2 runs (108 atoms): 101 to 390 s each on 16 vCPUs (AMD EPYC, Intel Xeon)."]}